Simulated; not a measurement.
{"formula": "Gd2H2I3Br", "space_group": "P3m1", "property": "orbital make-up of the electronic states", "method": {"name": "r²SCAN+rVV10, with Löwdin's projections of the states", "program": "our DFT code", "known_error": "In our tests on 61 crystals, our DFT code and VASP agreed within 0.05 eV on a centre and 1 point on a share nine times in ten, but another choice of orbitals often changes a share by 10 to 60% of itself, and typically moves a centre by 0.1 eV, or by 0.3 for an early metal's d and 0.7 for a metal's p."}, "notes": ["Our DFT code projects the states on free atoms' orbitals, made orthogonal by Löwdin's method, and our own script averages over energy, so counts and shares are approximate.", "A shell's centre is the mean energy of the middle 80% of its filled states, over all its element's atoms, and its marks are the means around their 10% and 90% points. Its count includes its share of the bonds, so a formally empty shell has one too.", "r²SCAN puts Gd's filled 4f states about 3 eV too high, and its empty ones too low.", "Energies are from the valence-band top, and states are counted down to −12 eV, or −17 for Gd 5d, I 5p and Br 4p. A shell may have gaps between its marks, so its centre is a mean and needn't be a level. Weight in a distant band can pull a mark far out, and the centre too.", "The shares of the highest filled and the lowest empty state are means over any states that are degenerate with them. Those within 0.3 eV can differ, since a flatter band nearby can outweigh that state.", "The rest of the states lies in shells that aren't named, such as most elements' outer s, or in no orbital, as between the atoms. Most metals' empty p shells aren't projected on, so their neighbours' counts and shares take in part of that weight.", "The d shell of Gd is wide enough to take in part of the neighbours' states, so its weight in the filled states can be too high.", "These states are calculated without spin–orbit coupling, which would split Br 4p, Gd 4f and I 5p.", "The remaining notes are on the crystal's structure and ground state.", "The gap of a halide in r²SCAN+rVV10 is typically 25 to 35% too narrow, by our tests.", "With spin–orbit coupling a gap in r²SCAN+rVV10 is usually too narrow, so it needn't be nearer the real one than the gap without.", "r²SCAN+rVV10 can choose the wrong magnetic order, or give one to a crystal that really has none."], "values": {"filled_shells": {"Gd 5d": {"electrons_per_atom": 2.0, "centre_eV": null, "lower_mark_eV": null, "upper_mark_eV": -0.7}, "Gd 4f": {"electrons_per_atom": 7.1, "centre_eV": -4.21, "lower_mark_eV": -4.4, "upper_mark_eV": -4.0}, "H 1s": {"electrons_per_atom": 1.2, "centre_eV": -2.41, "lower_mark_eV": -4.2, "upper_mark_eV": -0.7}, "I 5p": {"electrons_per_atom": 5.2, "centre_eV": -1.72, "lower_mark_eV": -3.3, "upper_mark_eV": -0.6}, "Br 4p": {"electrons_per_atom": 5.3, "centre_eV": -2.63, "lower_mark_eV": -3.9, "upper_mark_eV": -1.5}}, "shares_within_0.3_eV_of_the_valence_band_top_percent": {"I 5p": 63, "H 1s": 18, "Gd 5d": 13, "Gd 4f": 3, "Br 4p": 2, "the rest": 1}, "shares_within_0.3_eV_of_the_conduction_band_bottom_percent": {"Gd 4f": 95, "Gd 5d": 3, "I 5p": 1, "the rest": 1}, "shares_of_the_highest_filled_state_percent": {"I 5p": 56, "H 1s": 25, "Gd 5d": 8, "Gd 4f": 5, "Br 4p": 5, "the rest": 1}, "shares_of_the_lowest_empty_state_percent": {"Gd 4f": 94, "Gd 5d": 4, "the rest": 1}}, "structure": {"cell": {"a": 3.984, "c": 15.077}, "sites": [["Gd", "1a", 0, 0, 0], ["Gd", "1a", 0, 0, 0.4845], ["H", "1b", "1/3", "2/3", 0.4866], ["H", "1c", "2/3", "1/3", 0.9998], ["I", "1b", "1/3", "2/3", 0.1414], ["I", "1b", "1/3", "2/3", 0.8583], ["I", "1c", "2/3", "1/3", 0.6266], ["Br", "1c", "2/3", "1/3", 0.3606]], "relaxed_in": "r²SCAN+rVV10", "starting_structure": "a calculated one from the Open Quantum Materials Database"}, "ground_state": {"method": "r²SCAN+rVV10", "program": "our DFT code", "energy_above_hull_meV_per_atom": 4, "magnetic_order": "antiferromagnetic"}, "notes_on_the_results": {"notes": ["Part of Gd 5d lies far down, among the s bands, which pull its lower mark down to −8.5 eV, and can pull its centre too, which comes out at −2.40 eV, so neither is given as a value."]}, "run_times": {"this_property": ["Our DFT code, r²SCAN+rVV10 single point with density of states (16 atoms, 84 k-points, 448-point k-mesh for the density of states, spin-polarised): 3.1 min on 16 vCPUs (Intel Xeon)."]}}